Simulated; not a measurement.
{"defect": "a dangling bond on N, backed by three Ga", "passivant": "F", "place": "1.2 Å into the Al₀.₂₅Ga₀.₇₅N from interface 2, the N face, (000-1), of Al₀.₂₅Ga₀.₇₅N under Al₂O₃", "stack": "Al₂O₃ on Al₀.₂₅Ga₀.₇₅N(0001)", "series": ["one dangling bond's passivants (at H166, a dangling bond on N, backed by three Ga) in a stack of Al₂O₃ on Al₀.₂₅Ga₀.₇₅N(0001), by the passivant", "F on the dangling bonds in a stack of Al₂O₃ on Al₀.₂₅Ga₀.₇₅N(0001)", "F, at the dangling bond that H166 leaves in a stack of Al₂O₃ on Al₀.₂₅Ga₀.₇₅N(0001), and in stacks of the same bonding, by the channel's share of Al"], "model": "The clean cell has 285 atoms and is 11.5 × 11.5 Å in the plane. It repeats 13 Å of Al₀.₂₅Ga₀.₇₅N and 11 Å of amorphous Al₂O₃, with no vacuum. The cell is a periodic stack of 13 Å of Al₀.₂₅Ga₀.₇₅N(0001), at GaN's r²SCAN lattice in the plane, and 11 Å of amorphous Al₂O₃, of about 3.2 g/cm³. The alloy's Al atoms lie at random, while its band edges are those of an ordered crystal. The channel's two faces have 12 N–Al, 10 Ga–O, 4 Al–O, 3 N–H and 1 Ga–H bonds. The film has just enough oxygen to close every shell. The learned potentials NEP89 and PET-MAD melted the film and cooled it over about 110 ps, with restraints that kept the faces' chosen bonds, the layers and a small dipole, and hindered its crystallising. It was chosen from several such quenches for a clean gap and a weak field in the channel, in r²SCAN, as Al₂O₃ on GaN(0001), whose elements were then changed. r²SCAN made and undid 24 defects in it, to let it settle, and relaxed its atoms and its period. A real interface has many local structures, and this is only one model. The disorder of so small a cell leaves a built-in field of about 0.6 V/nm in the film, in HSE06, which shifts its levels with depth. The Al₂O₃ has partly ordered, following the crystal, with its O in five planes, so it is no true glass, though its band edges are taken as the glass's.", "method": "Plane-wave PAW DFT in our DFT code, with waves that fade out about a cutoff of 510 eV and end at 561, the one k-point (¼, ¼, ¼) and 0.01 eV of Gaussian smearing. The meta-GGA r²SCAN and the screened hybrid HSE06 each relaxed all the atoms, at a fixed lattice. The learned potential PET-MAD, which knows no charge, relaxed 11 starts of the bare defect and 40 with the passivant, and proposed their forms. Rough neutral single points, and then the relaxed states' orbitals, suggested which charges could be stable with the Fermi level between about -1.0 and 4.4 eV on HSE06's scale below. No charge past ±4 was tried, nor past ±2 in a cell that differs from the clean one only by an O atom or an added H. r²SCAN relaxed the likeliest forms, and any that were built by rule, with the charge +4, +3, +2, +1, 0 or −1 when bare and +2, +1, 0, −1 or −2 with the passivant. In each charge that the passivated one held, it also relaxed any new form among the lowest two that another learned potential found from those forms and 32 or more distortions. For the passivated defect that search had two rounds, whose starts and forms are counted together, repeats included. The second had more and other distortions, and handed up to twice as many forms to r²SCAN. HSE06 relaxed the lowest of them, and further starts. Each charge's lowest state was then solved again with a free spin and a search for lower electronic states. A charge counts only if it stays at the defect, and its periodic images are removed by this study's own solution of Komsa and Pasquarello's model for layered dielectrics. The single points are only of the charges that HSE06 holds. So small a cell can't show a shallow level. A layer's band edges are calculated apart, in the same functional on a k-mesh, and lined up by the potential at its inner atoms. They are the bulk material's, and lack a thin layer's confinement, though a monolayer's are those of the lone sheet. A crystal's have r²SCAN's shift from spin–orbit coupling, which nothing else has, and a glass's lie in the tails of its bands. No energy has vibrations or temperature.", "known_errors": "Against 10 measured activation energies of H₂'s reaction with dangling bonds and of the H's loss, with zero-point terms, HSE06 was 0.35 eV off on average (16% of their size). That missed our marks, but beat predicting no change between like cases. The others' mean misses were: HISS 0.36 eV (17%), r²SCAN 0.39 eV (18%). At the Si and Ge of a channel, its barriers counted from H₂ in the gas were on average 0.33 eV too low (21%), and its energies to free an H atom 0.48 eV too high (18%). Some of the measured barriers count from H₂ dissolved in the oxide, which could move that first error by 0.1 eV (6%) either way. Those are all in Si, SiGe, SiC or SiO₂, and no other material's, passivant's or step's energy was checked. r²SCAN's anharmonic X–H stretches were on average 2.6% from 12 measured ones, some of them on free surfaces. That failed our check, as it did no better between like cases than predicting no change. Against 10 measured levels of dangling bonds at Si and SiC under SiO₂, HSE06 was 0.58 eV off on average (28% of the gap). That failed our check, as it did no better between like cases than predicting no change. On Si its +1/0 levels were on average 0.31 eV too low (28%), and its 0/−1 levels 0.13 eV too high (12%). On SiC those of a C adatom over a second-layer C, which may not be the measured centre, were 2.01 eV too high (62%). On the hollow site, which was tried afterwards, its +1/0 level was 0.43 eV too low (13%), and its 0/−1 level 0.92 eV too high (28%). Against 46 measured levels of main-group defects in bulk crystals, placed in the middle of such stacks' channels, HSE06 gave a value for 43, and was 0.13 eV off on average (7% of the gap). That missed our marks, but beat predicting no change between like cases. Against 24 measured levels of transition metals placed likewise, HSE06 was 0.18 eV off on average (13% of the gap). That passed our check. Against 9 measured levels in insulators, which are less surely assigned, HSE06 gave a value for 7, and was 0.54 eV off on average (8% of the insulator's calculated gap), mostly too low. That missed our marks, but beat predicting no change between like cases. Against 36 measured valence offsets at insulators, HSE06 was 0.73 eV off on average (36% of their size), mostly too low. That missed our marks, but beat predicting no change between like cases. HSE06's isotropic hyperfine couplings were a median of 22% from 9 measured ones. That missed our marks, but beat predicting no change between like cases. This stack's HSE06 barrier for holes from Al₀.₂₅Ga₀.₇₅N into amorphous Al₂O₃, at its (0001) face, is 0.77 eV (77%) under the median of 2 laboratories' measurements. This stack's HSE06 barrier for electrons from Al₀.₂₅Ga₀.₇₅N into amorphous Al₂O₃, at its (0001) face, is 0.64 eV (30%) under one laboratory's measurement. A 4×4 k-mesh moved r²SCAN's formation energies of seven defects by up to 0.03 eV (about 1%) in a stack on Si that is 12 Å wide, and a Si vacancy's by 0.18 eV (about 5%) in one of 11 Å. The search for forms had one round unless the method says two, and it can miss a lower one, above all in a glass. After one round, a harder search put some charge over 0.1 eV lower in r²SCAN in 18 of 70 random defects, by 0.55 eV on average (19% of those formation energies) and up to 1.3. After two, a third round did so in 8 of 50 others, by 0.47 eV on average (23% of those formation energies) and up to 1.0. A state with fewer than two unpaired electrons had our DFT code's light search for lower electronic states, and its standard one lowered none of 180 such states. In 139 defects, VASP's r²SCAN levels on the same structures differed by 0.02 eV on average (0.8% of the first layer's HSE06 gap). In 73 cases drawn at random, a wider search from another seed found a passivated form over 0.1 eV lower in r²SCAN for 21, by up to 3.44 eV (74% of its binding energy). In 69 cases, VASP's r²SCAN binding energy on the same structures differed by 0.03 eV on average (0.5%).", "notes": ["The stack was built round an H atom at this site, so a larger passivant may have less room than one that was there as the insulator grew.", "In each charge the search preferred forms in which the passivant stays as a cap on that atom. One with other bonds can be lower.", "In HSE06's charge −1 the passivant has left the defect's own atoms, and bonds to Al188 and Al223.", "In HSE06's charge −2 the passivant has left the defect's own atoms, and bonds to Al188 and Al223.", "The lone interstitial: In HSE06's charge −1 it brings the new bonds Ga76–F286, Ga77–F286 and Al83–F286. Charge +3 and +2 is lower in part of the gap, with holes in a new bond between two of the stack's anions beside the F.", "Where a charge has rebonded, that goes into its binding and reaction energies too.", "With the passivant: In HSE06's charge −1 and −2 every held start rebonded, so that the defect left the site at which it was made, or spread into the glass. A level to a charge that stayed includes that rearrangement, which needn't be undone when the carrier returns.", "With the passivant: In charge −1 it lies 0.1 Å into the Al₀.₂₅Ga₀.₇₅N from interface 2, the N face, (000-1), of Al₀.₂₅Ga₀.₇₅N under Al₂O₃.", "With the passivant: In charge −2 it lies 0.1 Å into the amorphous Al₂O₃ from interface 2, the N face, (000-1), of Al₀.₂₅Ga₀.₇₅N under Al₂O₃."], "conventions": "Edges, levels and orbitals count from each functional's own valence edge of Al₀.₂₅Ga₀.₇₅N, where that layer comes nearest to the bare defect, though a lone interstitial inside that layer counts from the edge at its own place. A built-in field makes that edge vary with depth, which moves any energy that changes the charge. A binding energy is what it takes to remove the passivant, and a reaction energy is negative where passivation gives energy off. An energy at an edge or at mid-gap has the Fermi level there in Al₀.₂₅Ga₀.₇₅N, and each defect in its lowest held charge. Atoms keep their numbers in the clean stack, added ones follow those, and z runs across the layers. Each near atom is at its periodic image nearest the defect, so a bond may cross the cell's edge. An IAO charge is an atom's charge in our DFT code's intrinsic atomic orbitals.", "band_edges_eV": {"HSE06": {"Al₀.₂₅Ga₀.₇₅N": {"valence": 0.0, "conduction": 3.71}, "amorphous Al₂O₃": {"valence": -1.03, "conduction": 4.41}}, "HISS": {"Al₀.₂₅Ga₀.₇₅N": {"valence": 0.0, "conduction": 4.6}, "amorphous Al₂O₃": {"valence": -1.26, "conduction": 5.24}}, "TASK": {"Al₀.₂₅Ga₀.₇₅N": {"valence": 0.0, "conduction": 3.67}, "amorphous Al₂O₃": {"valence": -0.84, "conduction": 5.27}}, "r²SCAN": {"Al₀.₂₅Ga₀.₇₅N": {"valence": 0.0, "conduction": 2.89}, "amorphous Al₂O₃": {"valence": -0.76, "conduction": 3.61}}, "G₀W₀ from HSE06, in the bulk crystal, on HSE06's scale, with no like correction to the defect's levels": {"known_error": "G₀W₀'s edges aren't shown to be better than the hybrids'. It has no vertex terms or vibrations, its gap of Si is 1.41 eV, or 26% over the 1.12 measured at room temperature, and a start from r²SCAN made seven crystals' gaps 6 to 15% narrower.", "Al₀.₂₅Ga₀.₇₅N": {"valence": -0.83, "conduction": 3.65}}}, "binding_energy_eV": {"against a free F atom": {"with both in charge 0": {"HSE06": 2.61, "HISS": 2.54, "r²SCAN": 2.73}, "with both in charge −1": {"HSE06": 2.87, "HISS": 3.11, "r²SCAN": 3.23}, "at the valence edge": {"HSE06": 2.61, "HISS": 2.54, "r²SCAN": 2.73}, "at mid-gap": {"HSE06": 2.87, "HISS": 3.11, "r²SCAN": 3.27}, "at the conduction edge": {"HSE06": 4.65, "HISS": 5.28, "r²SCAN": 4.71}}, "against interstitial F, as found at one place 5.1 Å into the Al₀.₂₅Ga₀.₇₅N": {"at the valence edge, with that as the fluoride ion": {"HSE06": 3.87, "r²SCAN": 3.07}, "at mid-gap, with that as the fluoride ion": {"HSE06": 2.27, "r²SCAN": 2.16}, "at the conduction edge, with that as the fluoride ion": {"HSE06": 2.19, "r²SCAN": 2.16}, "at the valence edge, with that in its lowest charge, which in HSE06 is +3": {"HSE06": -0.25, "r²SCAN": 1.39}}}, "reaction_energy_at_mid-gap_eV": {"exchanging atoms with F₂ molecules": {"HSE06": -2.09, "HISS": -2.46, "r²SCAN": -2.41}, "from HF, giving off 1/2 H₂": {"HSE06": 0.81, "HISS": 0.58, "r²SCAN": 0.41}}, "effect on the gap of Al₀.₂₅Ga₀.₇₅N": {"bare, it has a deep level in the gap; with the passivant, it has a deep level in the gap, with a charge that has rebonded": ["HSE06", "HISS", "TASK", "r²SCAN"]}, "lowest_held_charges_as_the_Fermi_level_rises_through_that_gap": {"bare": {"HSE06": ["0", "−1"], "HISS": ["0", "−1"], "TASK": ["0", "−1"], "r²SCAN": ["0", "−1"]}, "passivated": {"HSE06": ["0", "−1", "−2"], "HISS": ["0", "−1", "−2"], "TASK": ["0", "−1", "−2"], "r²SCAN": ["0", "−1", "−2"]}}, "charge_transition_levels_eV": {"bare": {"0/−1": {"HSE06": 1.53, "HISS": 1.99, "TASK": 0.96, "r²SCAN": 0.99}}, "passivated": {"0/−1": {"HSE06": 1.26, "HISS": 1.43, "TASK": 0.5, "r²SCAN": 0.49}, "−1/−2": {"HSE06": 1.94, "HISS": 2.43, "TASK": 1.39, "r²SCAN": 1.41}}}, "agreement_of_the_functionals": {"spread_of_the_binding_energy_at_mid-gap": "0.40 eV, or 14% of HSE06's binding energy", "all_give_the_reaction_with_the_elements_one_sign": true}, "bare_at_mid-gap_in_HSE06": [{"charge": "−1", "net_spin_moment_mu_B": 0, "atoms": [{"atom": "N1", "bonds_angstrom": {"Ga16": 1.864, "Ga17": 1.866, "Ga28": 1.875}, "bond_angles_degrees": [112.2, 113.4, 114.5], "iao_charge": -0.91, "iao_charge_in_the_clean_stack": -0.82}], "largest_move_of_a_host_atom_angstrom": {"within 5 Å": 0.09, "beyond": 0.05}, "localised_orbitals": [{"eV": 0.99, "spin": "both", "filling": 1.0, "share_on_the_near_atoms": 0.91, "largest_shares": {"N1": 0.64}}], "included_correction_for_periodic_images_eV": 0.11}], "passivated_in_HSE06": [{"charge": "0", "net_spin_moment_mu_B": 0, "atoms": [{"atom": "F286", "bonds_angstrom": {"N1": 1.442}, "iao_charge": -0.21}, {"atom": "N1", "bonds_angstrom": {"F286": 1.442, "Ga17": 1.979, "Ga16": 1.982, "Ga28": 1.997}, "bond_angles_degrees": [102.2, 104.0, 104.6, 113.4, 114.5, 116.1], "iao_charge": -0.4, "iao_charge_in_the_clean_stack": -0.82}], "new_bonds_angstrom": {"N1–F286": 1.44}, "largest_move_of_a_host_atom_angstrom": {"within 5 Å": 0.12, "beyond": 0.02}, "localised_orbitals": [{"eV": 5.32, "spin": "both", "filling": 0.0, "share_on_the_near_atoms": 0.47, "largest_shares": {"N1": 0.14, "F286": 0.11, "N43": 0.03, "Ga46": 0.03}}], "included_correction_for_periodic_images_eV": 0.0}, {"charge": "−1", "net_spin_moment_mu_B": 1, "atoms": [{"atom": "F286", "bonds_angstrom": {"Al223": 1.869, "Al188": 1.954}, "bond_angles_degrees": [104.6], "iao_charge": -0.52}, {"atom": "N1", "bonds_angstrom": {"Ga16": 1.931, "Ga17": 1.935, "Ga28": 1.941}, "bond_angles_degrees": [116.2, 117.9, 118.5], "iao_charge": -0.57, "iao_charge_in_the_clean_stack": -0.82}, {"atom": "Al173", "bonds_angstrom": {"O201": 1.785, "O221": 1.805, "O172": 1.823, "O265": 1.825}, "bond_angles_degrees": [98.1, 100.7, 106.2, 108.1, 117.6, 123.2], "iao_charge": 1.33, "iao_charge_in_the_clean_stack": 1.31}, {"atom": "O263", "bonds_angstrom": {"Al252": 1.755, "Al248": 1.759}, "bond_angles_degrees": [147.6], "iao_charge": -0.93, "iao_charge_in_the_clean_stack": -0.89}], "new_bonds_angstrom": {"Al188–F286": 1.95, "Al223–F286": 1.87}, "broken_bonds_angstrom": {"Al173–O263": 2.59}, "largest_move_of_a_host_atom_angstrom": {"within 5 Å": 0.31, "beyond": 0.11}, "hirshfeld_spins": {"N1": 0.77}, "hyperfine_couplings_MHz": [{"atom": "N1", "isotope": "N-14", "isotropic": 34.7, "principal_values": [-5.5, -5.4, 114.9]}, {"atom": "Ga16", "isotope": "Ga-69", "isotropic": -104.4, "principal_values": [-106.2, -105.3, -101.8]}, {"atom": "Ga28", "isotope": "Ga-69", "isotropic": -99.2, "principal_values": [-101.0, -99.6, -96.9]}, {"atom": "F286", "isotope": "F-19", "isotropic": 48.1, "principal_values": [23.5, 23.6, 97.4]}], "localised_orbitals": [{"eV": 2.63, "spin": "down", "filling": 0.0, "share_on_the_near_atoms": 0.92, "largest_shares": {"N1": 0.69}}], "included_correction_for_periodic_images_eV": 0.1, "near_atoms_angstrom": {"N1": [-0.02, 0.0, 0.86], "F286": [1.45, 0.43, -1.44], "Ga17": [1.83, 0.51, 1.11], "Ga16": [-0.45, -1.84, 1.21], "Ga28": [-1.38, 1.35, 1.18], "O210": [-2.2, -0.69, -1.82], "N3": [2.18, 2.31, 0.5], "N5": [0.87, -3.07, 0.46], "N10": [-3.1, 0.73, 0.57], "N2": [3.12, -0.79, 0.43], "N15": [-2.3, -2.23, 0.73], "N13": [-0.89, 3.13, 0.56], "O190": [0.51, 2.61, -1.97], "O254": [1.63, -1.83, -2.23], "Al223": [2.18, 2.15, -1.43], "Al188": [2.99, -0.76, -1.58], "N32": [1.79, 0.5, 3.12], "N43": [-1.34, 1.3, 3.14], "N31": [-0.47, -1.79, 3.17], "Ga46": [0.0, 0.02, 3.75], "O277": [-0.96, 0.88, -3.63], "Al248": [1.47, -1.35, -4.09], "O172": [2.12, 2.28, -3.87], "O221": [3.32, -0.67, -3.67], "O263": [1.39, -0.07, -5.29], "Al173": [3.44, 1.06, -4.17], "O265": [4.9, 2.0, -3.63], "Al252": [0.49, 0.68, -6.6], "O201": [3.78, 1.04, -5.92]}}, {"charge": "−2", "net_spin_moment_mu_B": 0, "atoms": [{"atom": "F286", "bonds_angstrom": {"Al223": 1.85, "Al188": 1.916}, "bond_angles_degrees": [106.5], "iao_charge": -0.52}, {"atom": "N1", "bonds_angstrom": {"Ga16": 1.849, "Ga28": 1.857, "Ga17": 1.859}, "bond_angles_degrees": [114.2, 115.6, 116.5], "iao_charge": -0.92, "iao_charge_in_the_clean_stack": -0.82}, {"atom": "Al173", "bonds_angstrom": {"O265": 1.802, "O201": 1.803, "O221": 1.806, "O172": 1.83}, "bond_angles_degrees": [97.9, 102.3, 104.0, 105.6, 120.7, 122.7], "iao_charge": 1.32, "iao_charge_in_the_clean_stack": 1.31}, {"atom": "O263", "bonds_angstrom": {"Al252": 1.745, "Al248": 1.755}, "bond_angles_degrees": [150.0], "iao_charge": -0.93, "iao_charge_in_the_clean_stack": -0.89}], "new_bonds_angstrom": {"Al188–F286": 1.92, "Al223–F286": 1.85}, "broken_bonds_angstrom": {"Al173–O263": 2.71}, "largest_move_of_a_host_atom_angstrom": {"within 5 Å": 0.34, "beyond": 0.14}, "localised_orbitals": [{"eV": 1.4, "spin": "both", "filling": 1.0, "share_on_the_near_atoms": 0.86, "largest_shares": {"N1": 0.65}}], "included_correction_for_periodic_images_eV": 0.43}], "higher_forms_with_the_passivant": {"charge 0": {"r²SCAN": [{"eV_higher": 1.58, "net_spin_moment_mu_B": 0, "new_bonds_angstrom": {"N1–F286": 1.52, "Ga28–F286": 1.96}, "broken_bonds_angstrom": {"N1–Ga28": 2.99}}]}, "charge −1": {"r²SCAN": [{"eV_higher": 0.37, "net_spin_moment_mu_B": 1, "new_bonds_angstrom": {"Ga28–F286": 2.21, "Al179–F286": 1.91, "Al226–F286": 1.99}}]}, "charge −2": {"r²SCAN": [{"eV_higher": 0.59, "net_spin_moment_mu_B": 0, "new_bonds_angstrom": {"Al179–F286": 1.86, "Al226–F286": 1.91}, "broken_bonds_angstrom": {"Al173–O263": 2.48, "Al226–O260": 2.56}}]}}, "charges_tried_and_not_held_with_the_passivant": {"r²SCAN": {"+2": "a hole lay in the stack's own filled states, wholly or in part", "+1": "the charge or a change of bonds went elsewhere in the stack"}}, "run_times": ["r²SCAN relaxation in our DFT code, 50 runs (284 to 286 atoms): 55 to 1,966 s each on 16 vCPUs (AMD EPYC, Intel Xeon, Intel Xeon 6975P-C, Intel Xeon Platinum 8488C).", "search of the defect's forms with the learned potential PET-MAD, 5 runs (284 to 286 atoms): 152 to 788 s each on 16 vCPUs (AMD EPYC, Intel Xeon).", "r²SCAN single point with a search for lower states in our DFT code, 11 runs (284 to 286 atoms): 111 to 1,174 s each on 16 vCPUs (AMD EPYC, Intel Xeon, Intel Xeon 6975P-C).", "r²SCAN rough single points on the proposed forms in our DFT code, 8 runs (284 to 286 atoms): 46 to 338 s each on 16 vCPUs (AMD EPYC, AMD EPYC 9755, Intel Xeon, Intel Xeon 6975P-C, Intel Xeon Platinum 8259CL, Intel Xeon Platinum 8488C).", "HSE06 relaxation in our DFT code, 4 runs (285 to 286 atoms): 322 to 924 s each on 16 vCPUs (AMD EPYC, Intel Xeon).", "HSE06 single point with a search for lower states in our DFT code, 4 runs (284 to 285 atoms): 36 to 51 s each on one H200.", "HSE06 relaxation in our DFT code, 3 runs (284 atoms): 18 to 29 s each on one H200.", "HISS single point with a search for lower states in our DFT code, 3 runs (284 to 285 atoms): 59 to 69 s each on one H200.", "TASK single point with a search for lower states in our DFT code, 3 runs (284 to 285 atoms): 141 to 321 s each on 16 vCPUs (AMD EPYC, Intel Xeon).", "r²SCAN relaxation in our DFT code, 15 runs (285 atoms): 11 to 32 s each on one H100.", "relaxations with a learned potential, and not DFT, 14 runs (285 to 286 atoms): 7 to 21 s each on one shared H100.", "r²SCAN single point with a search for lower states in our DFT code, 3 runs (285 atoms): 12 to 15 s each on one H100.", "HSE06 relaxation in our DFT code, 3 runs (285 atoms): 15 to 27 s each on one H100.", "HSE06 single point with a search for lower states in our DFT code, 8 runs (285 to 286 atoms): 36 to 89 s each on one H100.", "HISS single point with a search for lower states in our DFT code, 3 runs (285 atoms): 51 to 55 s each on one H100.", "TASK single point with a search for lower states in our DFT code, 3 runs (285 atoms): 12 to 17 s each on one H100.", "HSE06 relaxation in our DFT code, 7 runs (286 atoms): 526 to 2,587 s each on 32 vCPUs (AMD EPYC, Intel Xeon)."]}